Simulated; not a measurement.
{"formula": "FrKAuSb", "space_group": "P2_1/m", "property": "spin–orbit splittings at the band edges", "method": {"name": "r²SCAN with spin–orbit coupling", "program": "dft", "known_error": "In our tests on 11 semiconductors with no atom heavier than tellurium, r²SCAN's split-off energies were typically 5% under the measured ones (in Carrier and Wei, arXiv:cond-mat/0403409), while its gaps are usually too narrow, and its spin splittings have had only one test against measurement (Sakano et al., arXiv:1205.3005)."}, "notes": ["The bands, and so the gap, were made self-consistent with spin–orbit coupling, with no atom moved.", "The crystal has an inversion, which with time reversal keeps every level twofold, so no band's spins are split.", "Coordinates of k are in the reciprocal axes of the conventional cell.", "The remaining notes are on the crystal's structure and ground state.", "Nearly all the compounds of Fr from which the hull is built are copies of like elements' compounds, so a missing competing phase is likelier than usual.", "Without spin–orbit coupling, a narrow gap in r²SCAN+rVV10 of a compound of Sb, Te, Hg or Tl can be too wide as well as too narrow."], "structure": {"cell": {"a": 6.283, "b": 6.781, "c": 7.554, "beta": 111.19}, "sites": [["Fr", "2e", 0.4411, 0.25, 0.8501], ["K", "2e", 0.7961, 0.25, 0.5424], ["Au", "2a", 0, 0, 0], ["Sb", "2e", 0.1843, 0.25, 0.2847]], "relaxed_in": "r²SCAN+rVV10", "starting_structure": "a guess, made by putting other elements into another crystal's structure, with its cell estimated from like compounds, by learned potentials and a fit to DFT's volumes"}, "values": {"r²SCAN_gap_without_the_coupling_eV": 0.79, "r²SCAN_gap_with_the_coupling_eV": 0.74, "valence_top_at": "zone-boundary point k = (0, 0, 0.5)", "conduction_bottom_at": "Γ", "valence_spin_splitting_meV": 0, "valence_spin_splitting_coefficient_α_eV_Å": 0, "conduction_spin_splitting_meV": 0, "conduction_spin_splitting_coefficient_α_eV_Å": 0}, "ground_state": {"method": "r²SCAN+rVV10", "program": "dft", "energy_above_hull_meV_per_atom": 0, "magnetic_order": "none"}, "notes_on_the_results": {"notes": ["Without the coupling, neither edge is a threefold level that lies clear of the other bands, so no split-off energy is given."]}, "run_times": {"this_property": ["r²SCAN single point, 2 runs (8 atoms): 13 s (36 k-points) and 39 s (150 k-points) on 4 vCPUs (Intel Xeon).", "r²SCAN single point with band energies (8 atoms, 80 k-points, bands at 145 k-points): 25 s on 16 vCPUs (Intel Xeon).", "r²SCAN single point with band energies, 2 runs (8 atoms, 80 k-points): 24 s (bands at 10 k-points) and 26 s (bands at 21 k-points) on 4 vCPUs (Intel Xeon).", "r²SCAN+SOC single point with band energies (8 atoms, 48 k-points, with a search for the band edges over many further k-points): 3.6 min on 16 vCPUs (Intel Xeon).", "Together these used 71 vCPU-minutes."]}}